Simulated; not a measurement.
{"property": "core-level binding energies and their shifts (XPS)", "surface": "Ir(111), with a quarter layer of O in fcc hollows (2×2)", "species": "WCl6 (tungsten hexachloride), after a reaction on the surface. It is split into Cl5W (bonded to the surface's Ir and O) and Cl (bonded to the surface's Ir). Within the adsorbate 1 W–Cl bond opened. Within the slab 2 Ir–O bonds opened.", "structure_from": "r²SCAN+rVV10 in our DFT code relaxed it, after a search with a learned potential. That search was for the whole adsorbate and met this product on the way, so other products may lie lower, and the barrier to it wasn't calculated. In that functional it lies at -3.83 eV from the clean slab and the free adsorbate.", "series": ["Core levels of the products of the adsorption of compounds of W on Ir(111), with a quarter layer of O in fcc hollows (2×2), changing the ligands"], "slab": "The slab was cut from the bulk crystal, with 4 atomic layers. The lowest 2 are held at the bulk's places. Here its cell has 64 Ir, 4 O, W and 6 Cl in all, on 1.02 nm², which makes 0.98 of the added species per nm².", "definition": "A binding energy is the energy that takes one electron out of that atom's core shell, with the other electrons relaxed and the nuclei held, as in the main line of an X-ray photoelectron spectrum (XPS). It counts from the Fermi level. For a shift from a gas, the clean face's work function is added. A shift is this line less the other, so that a positive one is a higher binding energy. Its initial-state part is the change in the depth of the shell's Kohn–Sham level without a hole, and its final-state part is the rest, which is negative where the hole is better screened. Satellites, multiplets and vibrations are left out.", "method": "Plane-wave PAW DFT in VASP 6.6.1, in r²SCAN, RPBE and PBEsol, all on that one structure, with a cutoff of 450 eV, real-space projectors, Gaussian smearing of 0.15 eV, a shifted 3×3 mesh, and the Coulomb kernel cut off across the vacuum. The PAW files are Ir, O, W_sv_GW and Cl_GW. Each energy is the difference of two self-consistent total energies, with and without the hole (ΔSCF). The hole is spherical and has no spin, and the rest of the core is frozen. The runs have no spin. The electron goes to the Fermi level. Our own classical correction, for a charge and its mirror image with the calculated dipole, takes out the repulsion of the hole's periodic images. Charges are Bader's, from critic2, and count the hole's own. They're only a rough guide to a shift, since a hole makes its atom's basin swell, and the border between two atoms of one element moves easily. So a species' gain of Bader electrons overstates what the hole draws from the slab, most of all where its atom is bonded to the surface. A bond here is a distance within about 0.4 Å of the sum of two covalent radii.", "scale": "The calculation gives only differences, so each functional is made to match one measured line of each element, which no shift depends on: W 4f7/2 at 31.4 eV from the Fermi level in tungsten (as given by the X-Ray Data Booklet); Cl 2p3/2 at 207.39 eV in HCl gas (as given by Beach, 1985); Ir 4f7/2 at 60.8 eV from the Fermi level in iridium (as given by the X-Ray Data Booklet); O 1s at 539.9 eV in H2O gas (as given by Ozaki et al., 2016).", "known_errors": "Our lab check was on faces of metals, clean and with atoms or small molecules. r²SCAN missed 19 measured shifts of the substrate's own top atoms by 0.07 eV on average, or 20% of their mean size (RPBE by 0.06 eV and PBEsol by 0.06 eV), and by 0.1 at most, and had the right sign in 15 of the 15 of 0.2 eV or more. It missed 34 binding energies by 0.20 eV on average, or 0.05% (RPBE by 0.26 eV and PBEsol by 0.27 eV), and by 0.7 at most. In a change of those from one species or surface to another it missed by 0.29 eV, or 23% of the changes' mean size. That met our own marks. It had no case like this one, with such a species on this sort of substrate, so these values' errors may be larger. A transition metal's own line in a compound is less sure: r²SCAN missed 6 measured shifts of Ti, Cr, Fe and Co between gases by 0.45 eV on average, or 18% (HSE06 by 0.30 eV). The scale of W is set in a metallic crystal, and carries over to other materials less well. On such scales r²SCAN's binding energies of gases were off from measurements by -0.1 to +0.1 eV for Sn, -1.2 to -0.3 eV for Ti, -1.1 to -0.3 eV for Cr, +0.3 to +0.4 eV for Fe and +0.2 to +0.9 eV for Co (at most 0.3%), and no other element was tested. A distance between such a line and another element's has that error too, and shifts between like compounds should be surer. On the molecules by which we chose the PAW files, r²SCAN's shifts differed on average from those of all-electron PySCF, whose whole core relaxes, by 0.07 eV for W (1%; 4 molecules; 0.03 eV in the final-state part alone), 0.09 eV for Cl (3%; 7 molecules; 0.03 eV in the final-state part alone) and 0.03 eV for O (2%; 8 molecules; 0.05 eV in the final-state part alone). No all-electron calculation has tested the frozen core of Ir. In tests on Al, Cu or Ru, a line moved by 0.02 eV on average and 0.07 at most with the holes twice as far apart, at the same coverage (6 holes, in PBEsol); by 0.01 eV on average and 0.02 at most with a finer k-mesh (6 holes, in PBEsol); by 0.04 eV on average and 0.14 at most with a cutoff of 600 eV and exact projectors (6 holes, in r²SCAN). At the top of a tall species the holes' distance moved one by 0.11 eV. No thicker slab of a metal was tested. No shift of a surface species from a free molecule was checked against measurements, and such a one also has the error of the face's vacuum level. The lines are for this coverage, and include the field of the species in the other cells. In three PBEsol tests outside metals, a quarter of the coverage moved a line by 0.14 to 0.37 eV, or 14 to 27% of the species' change to the vacuum level. A line also depends on its structure: bonds 0.02 Å shorter moved one molecule's Hf 4f by 0.22 eV.", "substrate": {"about": "Its own lines are of a hole in a supercell of 64 atoms of the bulk crystal, at the slab's calculated lattice. The scales' crystals have lattices of their own, so even a pure metal's line can differ a little from the one that sets its scale.", "binding_energy_eV": {"Ir 4f7/2": {"r²SCAN": 60.81, "RPBE": 60.81, "PBEsol": 60.81}}, "clean_face's_work_function_eV": {"r²SCAN": 5.71, "RPBE": 5.47, "PBEsol": 5.73}, "work_function_with_the_species_in_r²SCAN_eV": 5.91}, "lines": [{"line": "W 4f7/2", "atom": "W1", "which_is": "W in Cl5W, bonded to 5 Cl, and to O of the surface", "atoms_like_it_with_itself": 1, "bond_lengths_ang": {"Cl": [2.25, 2.25, 2.32, 2.47, 2.51], "surface O": [1.76]}, "height_over_the_clean_face's_outermost_heavy_atom_ang": 2.3, "binding_energy_eV": {"r²SCAN": 33.27, "RPBE": 33.11, "PBEsol": 33.08}, "shifts": [{"from": "free WCl6's W bonded to 6 Cl", "eV": {"r²SCAN": -4.19, "RPBE": -4.06, "PBEsol": -3.8}, "initial-state_part_in_r²SCAN_eV": -1.05, "final-state_part_in_r²SCAN_eV": -3.14}], "in_r²SCAN": {"bader_charge_without_and_with_the_hole_e": [2.46, 2.02], "species'_gain_of_bader_electrons_with_the_hole": 1.17, "correction_for_the_hole's_images_already_included_eV": -0.01}}, {"line": "Cl 2p3/2", "atom": "Cl2", "which_is": "Cl, bonded to Ir of the surface", "atoms_like_it_with_itself": 1, "bond_lengths_ang": {"surface Ir": [2.3]}, "height_over_the_clean_face's_outermost_heavy_atom_ang": 1.1, "binding_energy_eV": {"r²SCAN": 196.84, "RPBE": 196.98, "PBEsol": 197.04}, "shifts": [{"from": "free WCl6's Cl bonded to W", "eV": {"r²SCAN": -3.14, "RPBE": -3.13, "PBEsol": -2.91}, "initial-state_part_in_r²SCAN_eV": -0.83, "final-state_part_in_r²SCAN_eV": -2.31}], "in_r²SCAN": {"bader_charge_without_and_with_the_hole_e": [-0.38, 0.07], "species'_gain_of_bader_electrons_with_the_hole": 0.67, "correction_for_the_hole's_images_already_included_eV": 0.0}}, {"line": "Cl 2p3/2", "atom": "Cl3", "which_is": "Cl in Cl5W, bonded to W, and to Ir of the surface", "atoms_like_it_with_itself": 2, "bond_lengths_ang": {"W": [2.51], "surface Ir": [2.43]}, "height_over_the_clean_face's_outermost_heavy_atom_ang": 1.2, "binding_energy_eV": {"r²SCAN": 198.19, "RPBE": 198.27, "PBEsol": 198.31}, "shifts": [{"from": "free WCl6's Cl bonded to W", "eV": {"r²SCAN": -1.79, "RPBE": -1.84, "PBEsol": -1.64}, "initial-state_part_in_r²SCAN_eV": 0.39, "final-state_part_in_r²SCAN_eV": -2.18}], "in_r²SCAN": {"bader_charge_without_and_with_the_hole_e": [-0.45, 0.02], "species'_gain_of_bader_electrons_with_the_hole": 0.71, "range_of_the_like_atoms'_initial-state_shifts_from_this_one_eV": [0.0, 0.08], "correction_for_the_hole's_images_already_included_eV": 0.0}}, {"line": "Cl 2p3/2", "atom": "Cl4", "which_is": "Cl in Cl5W, bonded to W", "atoms_like_it_with_itself": 1, "bond_lengths_ang": {"W": [2.32]}, "height_over_the_clean_face's_outermost_heavy_atom_ang": 3.9, "binding_energy_eV": {"r²SCAN": 197.69, "RPBE": 197.79, "PBEsol": 197.82}, "shifts": [{"from": "free WCl6's Cl bonded to W", "eV": {"r²SCAN": -2.28, "RPBE": -2.32, "PBEsol": -2.13}, "initial-state_part_in_r²SCAN_eV": -0.58, "final-state_part_in_r²SCAN_eV": -1.7}], "in_r²SCAN": {"bader_charge_without_and_with_the_hole_e": [-0.49, 0.05], "species'_gain_of_bader_electrons_with_the_hole": 0.89, "correction_for_the_hole's_images_already_included_eV": -0.07}}, {"line": "Cl 2p3/2", "atom": "Cl5", "which_is": "Cl in Cl5W, bonded to W", "atoms_like_it_with_itself": 2, "bond_lengths_ang": {"W": [2.25]}, "height_over_the_clean_face's_outermost_heavy_atom_ang": 3.4, "binding_energy_eV": {"r²SCAN": 197.99, "RPBE": 198.1, "PBEsol": 198.13}, "shifts": [{"from": "free WCl6's Cl bonded to W", "eV": {"r²SCAN": -1.99, "RPBE": -2.02, "PBEsol": -1.82}, "initial-state_part_in_r²SCAN_eV": 0.14, "final-state_part_in_r²SCAN_eV": -2.13}], "in_r²SCAN": {"bader_charge_without_and_with_the_hole_e": [-0.4, 0.07], "species'_gain_of_bader_electrons_with_the_hole": 0.92, "correction_for_the_hole's_images_already_included_eV": -0.02}}, {"line": "Ir 4f7/2", "atom": "Ir6", "which_is": "surface Ir bonded to 9 Ir, and to Cl of the species", "atoms_like_it_with_itself": 3, "bond_lengths_ang": {"Ir": "2.69 to 2.76", "species Cl": [2.3]}, "height_over_the_clean_face's_outermost_heavy_atom_ang": -1.2, "binding_energy_eV": {"r²SCAN": 60.6, "RPBE": 60.61, "PBEsol": 60.62}, "shifts": [{"from": "the substrate's own line", "eV": {"r²SCAN": -0.21, "RPBE": -0.2, "PBEsol": -0.19}, "initial-state_part_in_r²SCAN_eV": -0.24, "final-state_part_in_r²SCAN_eV": 0.03}], "in_r²SCAN": {"bader_charge_without_and_with_the_hole_e": [0.15, -0.03], "range_of_the_like_atoms'_initial-state_shifts_from_this_one_eV": [-0.14, 0.08], "correction_for_the_hole's_images_already_included_eV": 0.0}}, {"line": "O 1s", "atom": "O7", "which_is": "surface O bonded to Ir, and to W of the species", "atoms_like_it_with_itself": 1, "bond_lengths_ang": {"Ir": [1.99], "species W": [1.76]}, "height_over_the_clean_face's_outermost_heavy_atom_ang": 0.8, "binding_energy_eV": {"r²SCAN": 530.6, "RPBE": 530.64, "PBEsol": 530.85}, "in_r²SCAN": {"bader_charge_without_and_with_the_hole_e": [-0.87, -0.63], "correction_for_the_hole's_images_already_included_eV": 0.0}}], "agreement_of_the_functionals": {"shifts_whose_sign_they_agree_on": 6, "shifts_whose_sign_they_disagree_on": 0, "their_mean_span": "0.21 eV, or 9% of the shifts' mean size"}, "clean_face's_top_atoms'_binding_energies_in_r²SCAN_eV": ["O bonded to 3 Ir, 0.0 Å deep: 530.22", "Ir bonded to O and 9 Ir, 1.2 Å deep: 60.71", "Ir bonded to 9 Ir, 1.3 Å deep: 60.08", "Ir bonded to 12 Ir, 3.4 Å deep: 60.88"], "structure": {"about": "In Å, with z along the outward normal. The atoms with lines are numbered, and the rest of the species and the slab's nearest atoms follow.", "cell_ang": [[10.844, 0.0, 0.0], [-5.422, 9.391, 0.0], [0.0, 0.0, 22.0]], "atoms": ["W1 0.00 0.00 0.00", "Cl2 1.40 3.52 -1.25", "Cl3 1.68 -1.47 -1.14", "Cl4 -0.07 -1.71 1.56", "Cl5 1.69 1.05 1.04", "Ir6 1.38 3.30 -3.53", "O7 0.02 0.85 -1.55", "Cl -1.56 -1.52 -1.17", "Cl -1.69 1.16 0.92", "Ir 0.01 0.96 -3.54", "Ir -1.35 -1.39 -3.54", "Ir 1.40 -1.41 -3.55", "Ir 1.36 1.75 -5.73", "Ir 2.72 4.08 -5.76", "Ir 2.66 5.69 -3.55", "Ir 0.03 4.08 -5.76", "Ir 2.77 0.97 -3.62", "Ir 4.12 3.26 -3.54", "Ir 0.04 5.71 -3.54", "Ir -1.38 3.28 -3.54", "O 4.06 4.88 -2.32", "O 1.36 9.55 -2.30", "O -1.33 4.89 -2.30", "Ir -2.69 1.01 -3.55", "Ir 4.07 -1.37 -3.61", "Ir 2.70 -3.74 -3.55", "Ir 1.34 7.95 -3.54"]}, "run_times": ["the ground state of a slab in VASP, in PBEsol and then RPBE and then r²SCAN (75 atoms): 2,516 s on 16 vCPUs (AMD EPYC).", "a core hole of a slab in VASP, in PBEsol and then RPBE and then r²SCAN, 7 runs (75 atoms): 2,974 to 5,445 s each on 16 vCPUs (AMD EPYC)."]}